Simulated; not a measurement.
{"formula": "BaPdAs", "space_group": "I4_1md", "property": "plasma frequency and Fermi velocity", "method": {"name": "r²SCAN+rVV10", "program": "The DFT code and BoltzTraP2 26.3.1", "known_error": "In our tests on 28 metals, its plasma frequencies missed the measured ones by 13% in the median and were mostly too high, most of all in the magnets Fe and FeSn, at 1.7 and 2.6 times the measured."}, "notes": ["BoltzTraP2 interpolated the bands from 335 irreducible k-points. The sums over the Fermi surface are at 300 K, without spin–orbit coupling. The plasma frequency is Drude's, unscreened. All electrons are taken to have one mean free path λ, which isn't calculated. Correlations that make electrons heavier are left out."], "caution": "The crystal's structure or ground state is in some doubt; see the notes after the results.", "structure": {"cell": {"a": 4.483, "c": 15.158}, "sites": [["Ba", "4a", 0, 0, 0], ["Pd", "4a", 0, 0, 0.4146], ["As", "4a", 0, 0, 0.5816]], "relaxed_in": "r²SCAN+rVV10", "starting_structure": "a calculated one from the Alexandria database"}, "values": {"plasma_frequency_eV": 3.13, "rms_fermi_velocity_1e5_m_per_s": 4.22, "resistivity_times_mean_free_path_1e-16_ohm_m2": 22.3, "lowest_plasma_frequency_eV": 2.44, "highest_plasma_frequency_eV": 3.42, "resistivity_times_mean_free_path_along_best_axis_1e-16_ohm_m2": 18.6, "resistivity_times_mean_free_path_along_worst_axis_1e-16_ohm_m2": 37.0}, "ground_state": {"method": "r²SCAN+rVV10", "program": "dft", "energy_above_hull_meV_per_atom": 14, "magnetic_order": "none"}, "notes_on_the_results": {"notes": ["The plasma frequency is 3.42 eV in the ab plane and 2.44 along c, with a root mean square of 3.13. On their own k-mesh, these sums have 0.53 states per eV and atom at the Fermi level.", "The resistivity times λ is 18.6 × 10⁻¹⁶ Ω m² in the ab plane and 37.0 along c, with a harmonic mean of 22.3.", "The remaining notes are on the crystal's structure and ground state.", "The crystal lies 14 meV per atom above another structure of this formula, one built by analogy with a form of SrPdAs, in space group P6_3/mmc.", "Another structure of this formula, one from the Materials Project in space group P-6m2, lies 12 meV per atom below the crystal."]}, "run_times": {"this_property": ["r²SCAN+rVV10 single point with band energies (6 atoms, 288 k-points, bands at 60 k-points): 24 s on 4 vCPUs (Intel Xeon).", "r²SCAN+rVV10 single point with band energies, 4 runs (6 atoms, 288 k-points): from 9 s (bands at 161 k-points) to 20 s (bands at 320 k-points) on 16 vCPUs (Intel Xeon), summing to 62 s.", "BoltzTraP2, band interpolation and Boltzmann transport, 3 runs (6 atoms, 3 bands): from 3 s (60 irreducible k-points) to 3 s (335 irreducible k-points) on 4 vCPUs (AMD EPYC), summing to 9 s.", "Together these used 19 vCPU-minutes."]}}